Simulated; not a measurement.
{"formula": "MoN", "space_group": "P6_3mc", "property": "the elastic constants, and the bulk, shear and Young's moduli", "method": {"name": "small strains, starting from the crystal as relaxed in vdW-DF2", "program": "VASP 6.6.1", "run_in": "vdW-DF2", "as_run": ["VASP strained the relaxed crystal, in vdW-DF2."], "in_general": "The cell is strained slightly along each independent direction, its atoms are relaxed, and the elastic constants are read from the stresses, in the ground state's own method and magnetic order. The moduli are Hill's means for a dense polycrystal at 0 K. They say how a perfect crystal gives at first, and nothing of when it yields or breaks. Our DFT code, VASP or ABINIT gives the forces and stresses, and our own scripts fit the constants to them. Outside our DFT code they also relax the atoms, and they correct VASP's stress for its cutoff."}, "notes": ["VASP strained the relaxed crystal, in vdW-DF2."], "caution": "Some of these results are doubtful; see the notes after them.", "values": {"bulk_modulus_in_GPa": null, "shear_modulus_in_GPa": null, "Young's_modulus_in_GPa": null}, "structure": {"cell": {"a": 5.909, "c": 5.763}, "sites": [["Mo", "2a", 0, 0, 0], ["Mo", "6c", 0.4854, 0.5146, 0.0089], ["N", "2b", "1/3", "2/3", 0.7322], ["N", "6c", 0.1664, 0.8336, 0.2653]], "relaxed_in": "vdW-DF2", "starting_structure": "a measured one from the Crystallography Open Database"}, "notes_on_the_results": {"notes": ["Stiffness: no reliable result. Two cells with opposite strains lie on average 4.84 meV per atom lower than they would if their stress were linear in the strain, so the stresses give no reliable elastic constants. That happens where a strain of that size tips the atoms towards another arrangement.", "A linear fit to the stresses all the same gives, in GPa, C₁₁ = 413, C₁₂ = 155, C₁₃ = 182, C₃₃ = 589, C₄₄ = 198 (atoms relaxed under strains of about 2%, x along a and y in the plane of a and b). Hill's mean of those gives a bulk modulus of 268 GPa and a shear modulus of 161 GPa. These numbers may be far off, and don't count as results."]}, "run_times": {"this_calculation": ["The learned potential PET-OMat, finite-difference Hessian to precondition DFT's relaxation, 5 runs (16 atoms): 11 to 14 s each on 4 vCPUs (AMD EPYC), summing to 62 s.", "VASP, vdW-DF2 relaxation in a fixed cell for the elastic constants, 5 runs (16 atoms, 10×10×10 k-mesh): from 9.3 min (5 steps) to 2.8 h (19 steps) on 32 vCPUs, summing to 5.1 h.", "VASP, vdW-DF2 single point for the elastic constants (16 atoms, 10×10×10 k-mesh): 3.0 min on 32 vCPUs (AMD EPYC).", "Together these used 164 vCPU-hours."]}}